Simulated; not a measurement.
{"series": "The residual resistivity of nitrides with Ru on sites of the other element, about 3 for each 100 of all the crystal's sites", "what_changes": "the host", "about": "These values are gathered from the members' own records, and the series may have further members that aren't given here. A pair of members is compared in the methods that have both. The methods disagree on it if two put it in opposite orders, each by more than any stated margin, and it's otherwise too close to tell if one is within that margin. Signs are counted likewise. A percentage is null where the mean size is within the margin. Agreement between methods doesn't show that they're right.", "quantities": [{"quantity": "the residual resistivity, in µΩ·cm", "methods_and_checks": ["The Kubo–Greenwood formula on plane-wave DFT in VASP, with our own extrapolation from an added scattering rate η to none, in three random supercells of about 200 sites, with their atoms at rest after relaxations by a learned potential and then PBEsol. The cells' scatter leaves a value unsure by several per cent or more, in all the methods alike, so close members' order is unsure. We didn't calculate whether a crystal would hold so much disorder. We compared about 680 of our results with about 3 defects for each 100 sites, in PBEsol, with the dilute limit by another method and program, which they needn't match exactly. In hosts with ample carriers, about 530 defects with no spin gave a median of 0.99 times that limit, with four fifths between 0.78 and 1.22 times, and all between 0.3 and 2.5. Another 70 weak scatterers, whose limit is under 5 µΩ·cm, gave 0.8 to 2.3 times, and 34 that were run with spin 0.2 to 1.9. In semimetals and other hosts with few carriers, 46 gave 0.1 to 3.3 times. That leaves out the cases that we call unresolved and ten whose guests lay in another place, and no larger amount was compared. The functionals share these errors, so their spread is no bound on them. This method narrowly passed its lab check on crystals. r²SCAN (or PBEsol, for three with moments) was off by a factor of 1.32 on average, where our limit for passing is 1.35, against the measured residual resistivities of 21 crystals with 2 to 26% of vacancies or solutes. It gave 0.6 to 1.3 times the measured value, but 3.5 times for one nitride whose perfect crystal is unstable. It put in the right order all ten pairs that differ only in amount, and whose measured values differ by over 20%. None had interstitials or exchanged atoms, and none was of NiAl, TiN, Ru, Mo, Rh or Ir."], "members": [{"member": "HfN (rock salt), with 2.9 for each 100 of all its sites, which is 6% of its Hf sites", "note": "In r²SCAN, PBEsol and LDA the cells differ so much that the value is over 15% unsure. In the relaxation up to 4 of a cell's atoms on sites moved by over 0.6 Å, so many of its defects may have changed their form, and the name says only how they began.", "r²SCAN": 38.2, "PBEsol": 38.6, "LDA": 38.6}, {"member": "Ta2N (anti-CdI2 type), with 3.0 for each 100 of all its sites, which is 5% of its Ta sites", "r²SCAN": 56.3, "PBEsol": 56.8, "LDA": 56.7}, {"member": "TiN (rock salt), with 2.9 for each 100 of all its sites, which is 6% of its Ti sites", "r²SCAN": 35.2, "PBEsol": 35.5, "LDA": 35.6}, {"member": "ZrN (rock salt), with 2.9 for each 100 of all its sites, which is 6% of its Zr sites", "r²SCAN": 33.1, "PBEsol": 35.4, "LDA": 35.6}], "agreement": {"margin": 2.0, "all methods": {"on_each_member's_sign": {"agree": 4, "disagree": 0}, "on_each_pair's_order": {"agree": 5, "disagree": 0, "too_close_to_tell": 1}}, "PBEsol against r²SCAN": {"on_each_member's_sign": {"agree": 4, "disagree": 0}, "on_each_pair's_order": {"agree": 5, "disagree": 0, "too_close_to_tell": 1}, "mean_difference": 0.875, "mean_absolute_difference_as_percent_of_the_mean_size": 2.1, "mean_absolute_difference_in_changes_between_members_as_percent_of_their_mean_size": 8.4}, "LDA against r²SCAN": {"on_each_member's_sign": {"agree": 4, "disagree": 0}, "on_each_pair's_order": {"agree": 5, "disagree": 0, "too_close_to_tell": 1}, "mean_difference": 0.925, "mean_absolute_difference_as_percent_of_the_mean_size": 2.3, "mean_absolute_difference_in_changes_between_members_as_percent_of_their_mean_size": 8.7}}}]}